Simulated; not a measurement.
{"formula": "PdSe2", "space_group": "Pbca", "property": "the gap and the moments in HISS, a hybrid with two range separations", "method": {"name": "a middle-range hybrid, starting from the crystal as relaxed in r²SCAN+rVV10", "program": "dft", "run_in": "HISS", "in_general": "HISS has exact exchange only at middle range (Lucero et al., 2012). Spin–orbit coupling and zero-point motion are left out. Allowing for those, in our tests it usually beat HSE06 in main-group semiconductors above 1.5 eV (tetrahedral ones mostly within 0.3), copper and silver halides, and wide-gap ionic crystals, though there it stays too narrow. Narrower gaps were too wide, and transition-metal oxides' by up to 3 eV. The DFT code gives the levels and the moments, and our own scripts find the band edges among them.", "caveats": ["The authors of HISS fitted its three parameters partly to the band gaps of a small set of solids, and this crystal may have been among them."]}, "notes": ["The DFT code calculated the crystal as relaxed in r²SCAN+rVV10, with no atom moved, in HISS, which has exact exchange only at middle range, on PBE: at most 36%, where two electrons are 0.8 Å apart, and none where they meet or are far apart."], "values": {"band_gap_by_HISS_in_eV": 0.95, "excess_of_the_least_direct_gap_over_the_band_gap_by_HISS_in_eV": 0.6}, "structure": {"cell": {"a": 5.772, "b": 5.898, "c": 7.707}, "sites": [["Pd", "4a", 0, 0, 0], ["Se", "8c", 0.1116, 0.1186, 0.4063]], "relaxed_in": "r²SCAN+rVV10", "starting_structure": "a measured one from the Crystallography Open Database"}, "notes_on_the_results": {"notes": ["Band gap (HISS): 0.95 eV, indirect, from Γ to a point near k = (0.36, 0.44, 0). The least direct gap is 1.55 eV, at a point near k = (0.25, 0, 0). Here k is in the reciprocal axes of the conventional cell.", "Band gap (r²SCAN+rVV10): none, or under 0.05 eV, as the valence and conduction bands touch or nearly do. The density of states at the Fermi level, averaged over about 0.1 eV, is 0.04 per eV per atom."]}, "run_times": {"this_calculation": ["HISS single point with band energies, 3 runs (12 atoms, 64 k-points): from 2.6 min (bands at 7 k-points) to 3.8 min (bands at 4 k-points) on 16 vCPUs, summing to 9.3 min.", "HISS single point (12 atoms, 64 k-points): 98 s on 16 vCPUs (AMD EPYC).", "Together these used 2.9 vCPU-hours."]}}